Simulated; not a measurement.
{"formula": "K2Sc2NpO6", "space_group": "C2/m", "property": "relaxed structure and formation energy", "method": {"name": "r²SCAN", "program": "dft", "known_error": "On compounds of Pa to Cm in our tests, with or without rVV10, it missed over 50 measured formation enthalpies by 0.07 to 0.08 eV per atom and 147 volumes by 2.2% on average."}, "notes": ["A learned potential took the relaxation's first steps, and DFT finished it. No distortion of lower symmetry was looked for, except any that an order of spins or orbitals brings, so the crystal may be unstable against one.", "The values with spin–orbit coupling rest on a further run, with no atom moved and the spins started along c. All the others leave it out. With Pa to Cm we haven't tested the coupling's effect on the formation energy against measurement, and it can differ much between functionals and between programs.", "The hull is built from a list of measured and predicted phases of these elements, in the same method. Most of those were relaxed by a learned potential and then loosely by DFT, which in a few left the potential's cell as it was.", "In our tests the cohesive energies of 22 transition metals missed by 0.4 eV per atom on average, and a compound carries its elements' errors in proportion.", "In our tests the cohesive energies of Th to Cm missed by up to 1 eV per atom.", "A label such as O1 counts that element's sites, in the structure's order.", "The formation energy is relative to bcc K, hcp Sc (ferromagnetic in r²SCAN, unlike the real metal; the moments lower that metal by about 40 meV per Sc atom), α-Np and O₂ molecules.", "Our list of phases has no other structure of this formula, so none was compared.", "A partly filled 5f shell has several states in r²SCAN, and a calculation can end in one that is up to 0.1 eV per atom above the lowest, with another gap and another ranking of the magnetic orders.", "The moments on neptunium are the spins alone, without the orbital moment, which opposes the spin and is usually as large or larger. The real moments on neptunium, and their order, may be quite different, or they may vanish.", "Neptunium has no stable isotope, so this crystal is radioactive.", "Its gap is called direct or indirect in the zone of the magnetic cell, which is twice as large as the crystal's primitive cell and folds its bands. r²SCAN puts the filled 5f levels of neptunium too high and the empty ones too low, so the real gap may be much wider than r²SCAN's, as it was by 1.5 to 2 eV in our tests of three dioxides.", "With spin–orbit coupling a gap in r²SCAN is usually too narrow, so it needn't be nearer the real one than the gap without.", "r²SCAN can choose the wrong magnetic order, or give one to a crystal that really has none."], "caution": "Some of these results are doubtful; see the notes after them.", "values": {"formation_energy_eV_per_atom": -3.149, "energy_above_hull_meV_per_atom": 56, "cohesive_energy_eV_per_atom": 5.98, "band_gap_eV": 1.52, "gap_is_direct": false, "least_direct_gap_eV": 1.55, "density_g_per_cm3": 4.71, "volume_Å3_per_atom": 16.07, "magnetic_order": "antiferromagnetic", "kind_of_order_is_decided_in_this_method": false, "net_moment_μB_per_formula_unit": 0.0, "formation_energy_with_spin_orbit_eV_per_atom": -3.15, "band_gap_with_spin_orbit_eV": 1.4, "dimensions_of_bonding": 3, "is_polar": false, "nearest_neighbours_Å": {"Sc–O": 2.12, "Np–O": 2.22, "K–O": 2.71}, "neighbours": {"K": "6 O (2 at 2.71, 2 at 2.83 and 2 at 2.85 Å)", "Sc": "6 O (2 at 2.12, 2 at 2.16 and 2 at 2.17 Å) [ScO₆ octahedron, angles 80 to 99°]", "Np": "6 O (2 at 2.22 and 4 at 2.26 Å) [NpO₆ octahedron, angles 79 to 101°]", "O1": "2 Sc at 2.16 Å, 1 Np at 2.22 Å and 2 K at 2.83 Å", "O2": "2 Sc at 2.12 and 2.17 Å, 1 Np at 2.26 Å and 2 K at 2.71 and 2.85 Å"}, "shortest_distances_of_other_pairs_Å": {"K–K": 3.25, "Sc–Np": 3.29, "Sc–Sc": 3.29, "K–Sc": 3.63, "K–Np": 3.7}, "lowest_mixture_of_other_formulas": [{"formula": "KScO2", "space_group": "R-3m", "share_of_atoms": 0.727, "formation_energy_eV_per_atom": -3.025, "structure_is_from": "the Materials Project"}, {"formula": "NpO2", "space_group": "Fm-3m", "share_of_atoms": 0.273, "formation_energy_eV_per_atom": -3.689, "structure_is_from": "the Materials Project"}], "energy_above_that_mixture_meV_per_atom": 56}, "structure": {"cell": {"a": 5.701, "b": 9.904, "c": 6.582, "beta": 107.91}, "sites": [["K", "4g", 0, 0.1716, 0], ["Sc", "4h", 0, 0.3338, 0.5], ["Np", "2c", 0, 0, 0.5], ["O", "4i", 0.2807, 0, 0.33], ["O", "8j", 0.2288, 0.1758, 0.6704]], "relaxed_in": "r²SCAN", "before_relaxation": {"source": "a calculated one from the Alexandria database", "space_group": "C2/m", "cell": {"a": 5.713, "b": 9.956, "c": 6.648, "beta": 107.63}, "sites": [["K", "4g", 0, 0.1708, 0], ["Sc", "4h", 0, 0.333, 0.5], ["Np", "2c", 0, 0, 0.5], ["O", "4i", 0.2763, 0, 0.3316], ["O", "8j", 0.2269, 0.1743, 0.6704]]}}, "notes_on_the_results": {"notes": ["Through its 6 O, Sc shares edges with 3 Sc and 3 Np. Through its 6 O, Np shares edges with 6 Sc. That count leaves out K.", "Its orders lie further apart than couplings of spins could put them, mostly by their fillings of the 5f orbitals, so the order is in doubt."]}, "run_times": {"relaxation_and_ground_state": ["The learned potential PET-OMat, first guess at the structure, which DFT may not use (11 atoms): 10 s on 4 vCPUs (AMD EPYC).", "r²SCAN single point, 11 runs: from 14 s (11 atoms, 40 k-points, light settings) to 2.7 min (22 atoms, 18 k-points, spin-polarised, light settings) on 4 vCPUs (Intel Xeon), summing to 8.5 min.", "r²SCAN single point, 2 runs (spin-polarised): 42 s (11 atoms, 245 k-points) and 3.2 min (22 atoms, 120 k-points) on 16 vCPUs (Intel Xeon).", "r²SCAN relaxation, 2 runs (spin-polarised): 78 s (11 atoms, 4×4×4 k-mesh, 8 steps) and 2.0 min (22 atoms, 32 k-points, 4 steps) on 16 vCPUs (Intel Xeon).", "r²SCAN single point with band energies, 3 runs (22 atoms, spin-polarised): from 78 s (18 k-points, bands at 13 k-points) to 4.8 min (120 k-points, bands at 52 k-points) on 16 vCPUs (Intel Xeon), summing to 10 min.", "r²SCAN+SOC single point with band energies, 2 runs (22 atoms, 18 k-points): 4.8 min (bands at 13 k-points) and 27 min (with a search for the band edges over many further k-points) on 16 vCPUs (Intel Xeon).", "Together these used 14 vCPU-hours."]}}